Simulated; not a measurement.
{"formula": "Co9Se8", "space_group": "Fm-3m", "property": "surface energy and work function", "of": {"face": "(1 1 1)", "termination": "half a plane of Co, with Co at 0.82 Å and 4 Se at 1.44 Å beneath it as cut"}, "method": {"name": "r²SCAN on a slab", "program": "dft"}, "notes": ["The cut leaves half of one plane on each side, and a face that ends in a whole plane can have very different values.", "The cut breaks 10.6 Co–Se (2.31 to 2.47 Å) bonds per nm², for the two new faces together.", "The slab is bare and stoichiometric. A learned potential (PET-OMat) chose its cut and starting positions, from which r²SCAN relaxed it.", "The remaining notes are on the crystal's structure and ground state.", "r²SCAN can give a metal moments that are too large, or that the real one lacks, and can choose the wrong order.", "r²SCAN puts the magnetic metals Cr, Fe and Co too low in energy beside many of their compounds, so this crystal's energy above the hull may be too high."], "caution": "Some of these results are doubtful; see the notes after them.", "structure": {"cell": {"a": 10.42}, "sites": [["Co", "4a", 0, 0, 0], ["Co", "32f", 0.378, 0.378, 0.378], ["Se", "8c", 0.25, 0.25, 0.25], ["Se", "24e", 0.2358, 0, 0]], "relaxed_in": "r²SCAN", "starting_structure": "a calculated one from the Materials Project", "slab": {"atoms": 68, "thickness_A": 12.0, "surface_cell": {"a": 7.36, "b": 12.8, "gamma": 90.4}}}, "values": {"surface_energy_J_per_m2": null, "work_function_eV": null}, "ground_state": {"method": "r²SCAN", "program": "dft", "energy_above_hull_meV_per_atom": 88, "magnetic_order": "ferrimagnetic", "kind_of_order_is_decided_in_this_method": false}, "notes_on_the_results": {"notes": ["The slab, or the cell that it's set against, may not have kept the crystal's state of spins and orbitals. So its figures are unreliable, and none is given as a value.", "The remaining notes are on the crystal's structure and ground state.", "The magnetic order is undecided, since the lowest states are too close to rank with confidence.", "In its magnetic order, a distortion strains the crystal by up to 0.5% and shifts atoms by up to 0.02 Å, which is averaged out in the structure that is given."], "on_the_method": {"known_error": "None applies, since it gives no value."}}, "run_times": {"this_property": ["The learned potential PET-OMat, first guess at the structure, which DFT may not use (17 atoms): 14 s on 4 vCPUs (AMD EPYC).", "The learned potential PET-OMat, screening and relaxations of candidate slabs, 3 runs (at most 96 atoms): from 63 s (1 face) to 4.6 min (7 faces) on 16 vCPUs (AMD EPYC), summing to 8.5 min.", "r²SCAN relaxation in a fixed cell, 4 runs (spin-polarised, cell with vacuum): from 3.6 min (34 atoms, 25 k-points, 10 steps) to 28 min (68 atoms, 15 k-points, 21 steps) on 16 vCPUs, summing to 53 min.", "r²SCAN single point, 8 runs (spin-polarised): from 83 s (17 atoms, 832 k-points) to 14 min (68 atoms, 40 k-points, cell with vacuum) on 16 vCPUs, summing to 37 min.", "Together these used 26 vCPU-hours.", "These runs were for 4 cuts of its faces together."]}}